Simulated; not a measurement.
{"material": "amorphous Zr₀.₆Sc₀.₄O₁.₈ on 4H-SiC", "family": "amorphous insulators on GaN and silicon carbide", "design": {"channel": "4H-SiC", "host": "Zr", "guest": "Sc", "share": 0.4, "nitrogen": 0}, "what": "one periodic stack of amorphous Zr₀.₆Sc₀.₄O₁.₈ and 4H-SiC(0001), with two interfaces", "formula": "Sc14Zr21C120H24O75Si120", "method": "Quenched from the melt with the learned potential PET-MAD, and partly relaxed in r²SCAN with the channel's inner planes held. The barriers use this stack's line-up, HSE06 edges for the channel, and dielectric-dependent PBE0 edges for the vibrating glass. The channel is two mirrored halves, whose backs are capped with hydrogen and face each other across a gap.", "check_against_measurements": {"summary": "Barriers for holes were compared with 18 photoemission values from three groups, mostly of simple oxides on GaN. A change of insulator within one group's values was 0.63 eV off, against 1.03 eV for predicting no change, but among the metal oxides alone it was hardly better than predicting no change. Barriers for electrons failed the same check (1.6 eV off, no better than no change), and oxynitrides, the interface's own dipole and the other properties are unchecked.", "properties": {"barrier for holes": {"bar": "missed, with an error in a change of 0.63 eV, where 0.5 was allowed and predicting no change gives 1.03", "least_change_taken_as_resolved": "0.65 eV"}}, "failed": {"barrier for electrons": "an error in a change of 1.63 eV, against a bar of 0.50 and 1.60 for predicting no change"}}, "known_limit": "Against 12 measured cases on GaN and SiC, ten of this method's conduction edges were within about 0.8 eV, as often high as low. MgO's was about 3 eV too low, and that of an oxide of Al and Ti 1.5 eV too high. So a change in the barrier for electrons between insulators was no better than predicting none.", "caveats": ["By our own rule, a cell is partly crystallised if its cations' strongest Bragg peak is over half a perfect crystal's. Glassy ones have 0.15 to 0.4 of it, and some lie between.", "The hybrid's gaps of these glasses can miss those of real films by about 2 eV either way. Silica's is 9.9 eV against a measured 8.9 (Afanas'ev and Stesmans, 2000), and MgO's barriers on GaN are 2.3 eV for holes and 0.1 for electrons, against a measured 1.2 and 2.8 (Supardan and colleagues, 2019)."], "quench_ps": 14.1, "partly_crystallised": false, "strongest_bragg_peak_of_the_cations": 0.274, "barriers_ev": {"electrons": 0.246, "holes": 2.31}, "r2scan_gap_at_one_k_point_ev": 2.663, "largest_force_left_ev_angstrom": 0.163, "structure_from_learned_potential": {"lattice_angstrom": [[9.228, 5.328, 0.0], [-9.228, 5.328, 0.0], [0.0, 0.0, 44.103]], "sites_fractional": [["Si", 0.0002, 0.4971, 0.6216], ["Si", 0.1722, 0.837, 0.6234], ["Si", 0.0006, 0.9986, 0.622], ["Si", 0.1682, 0.3316, 0.6201], ["Si", 0.3339, 0.6689, 0.6211], ["Si", 0.3353, 0.1696, 0.6206], ["Si", 0.4996, 0.5012, 0.6211], ["Si", 0.6693, 0.8344, 0.6228], ["Si", 0.5044, 0.0029, 0.6224], ["Si", 0.6691, 0.3361, 0.6224], ["Si", 0.8345, 0.6656, 0.6212], ["Si", 0.8376, 0.1695, 0.6214], ["C", 0.1663, 0.668, 0.6082], ["C", 0.3372, 0.0013, 0.6079], ["C", 0.1659, 0.1642, 0.6065], ["C", 0.3332, 0.5013, 0.6067], ["C", 0.5036, 0.8358, 0.6078], ["C", 0.5023, 0.3357, 0.6073], ["C", 0.6686, 0.6687, 0.6076], ["C", 0.8347, 0.0002, 0.608], ["C", 0.6694, 0.1682, 0.6079], ["C", 0.8359, 0.5008, 0.6071], ["C", 0.0034, 0.8336, 0.6083], ["C", 0.0018, 0.3334, 0.6065], ["Si", 0.1662, 0.667, 0.5648], ["Si", 0.334, 0.9999, 0.5647], ["Si", 0.1661, 0.1659, 0.5641], ["Si", 0.3332, 0.5002, 0.5642], ["Si", 0.501, 0.834, 0.5647], ["Si", 0.5006, 0.3339, 0.5645], ["Si", 0.6669, 0.6672, 0.5646], ["Si", 0.8334, 0.9999, 0.5647], ["Si", 0.6668, 0.1668, 0.5647], ["Si", 0.8337, 0.5001, 0.5645], ["Si", 0.001, 0.8334, 0.5648], ["Si", 1.0, 0.3333, 0.5641], ["C", 0.1667, 0.5, 0.5501], ["C", 0.3333, 0.8333, 0.5501], ["C", 0.1667, 1.0, 0.5501], ["C", 0.3333, 0.3333, 0.5501], ["C", 0.5, 0.6667, 0.5501], ["C", 0.5, 0.1667, 0.5501], ["C", 0.6667, 0.5, 0.5501], ["C", 0.8333, 0.8333, 0.5501], ["C", 0.6667, 1.0, 0.5501], ["C", 0.8333, 0.3333, 0.5501], ["C", 0.0, 0.6667, 0.5501], ["C", 0.0, 0.1667, 0.5501], ["Si", 0.1667, 0.5, 0.5072], ["Si", 0.3333, 0.8333, 0.5072], ["Si", 0.1667, 1.0, 0.5072], ["Si", 0.3333, 0.3333, 0.5072], ["Si", 0.5, 0.6667, 0.5072], ["Si", 0.5, 0.1667, 0.5072], ["Si", 0.6667, 0.5, 0.5072], ["Si", 0.8333, 0.8333, 0.5072], ["Si", 0.6667, 1.0, 0.5072], ["Si", 0.8333, 0.3333, 0.5072], ["Si", 0.0, 0.6667, 0.5072], ["Si", 0.0, 0.1667, 0.5072], ["C", 0.1667, 0.6667, 0.4929], ["C", 0.3333, 0.0, 0.4929], ["C", 0.1667, 0.1667, 0.4929], ["C", 0.3333, 0.5, 0.4929], ["C", 0.5, 0.8333, 0.4929], ["C", 0.5, 0.3333, 0.4929], ["C", 0.6667, 0.6667, 0.4929], ["C", 0.8333, 0.0, 0.4929], ["C", 0.6667, 0.1667, 0.4929], ["C", 0.8333, 0.5, 0.4929], ["C", 0.0, 0.8333, 0.4929], ["C", 0.0, 0.3333, 0.4929], ["Si", 0.1667, 0.6667, 0.4501], ["Si", 0.3333, 0.0, 0.4501], ["Si", 0.1667, 0.1667, 0.4501], ["Si", 0.3333, 0.5, 0.4501], ["Si", 0.5, 0.8333, 0.4501], ["Si", 0.5, 0.3333, 0.4501], ["Si", 0.6667, 0.6667, 0.4501], ["Si", 0.8333, 0.0, 0.4501], ["Si", 0.6667, 0.1667, 0.4501], ["Si", 0.8333, 0.5, 0.4501], ["Si", 0.0, 0.8333, 0.4501], ["Si", 0.0, 0.3333, 0.4501], ["C", 1.0, 0.5, 0.4359], ["C", 0.1667, 0.8333, 0.4359], ["C", 0.0, 0.0, 0.4359], ["C", 0.1667, 0.3333, 0.4359], ["C", 0.3333, 0.6667, 0.4359], ["C", 0.3333, 0.1667, 0.4359], ["C", 0.5, 0.5, 0.4359], ["C", 0.6667, 0.8333, 0.4359], ["C", 0.5, 1.0, 0.4359], ["C", 0.6667, 0.3333, 0.4359], ["C", 0.8333, 0.6667, 0.4359], ["C", 0.8333, 0.1667, 0.4359], ["Si", 1.0, 0.5, 0.393], ["Si", 0.1667, 0.8333, 0.393], ["Si", 0.0, 0.0, 0.393], ["Si", 0.1667, 0.3333, 0.393], ["Si", 0.3333, 0.6667, 0.393], ["Si", 0.3333, 0.1667, 0.393], ["Si", 0.5, 0.5, 0.393], ["Si", 0.6667, 0.8333, 0.393], ["Si", 0.5, 1.0, 0.393], ["Si", 0.6667, 0.3333, 0.393], ["Si", 0.8333, 0.6667, 0.393], ["Si", 0.8333, 0.1667, 0.393], ["C", 0.1667, 0.6667, 0.3787], ["C", 0.3333, 0.0, 0.3787], ["C", 0.1667, 0.1667, 0.3787], ["C", 0.3333, 0.5, 0.3787], ["C", 0.5, 0.8333, 0.3787], ["C", 0.5, 0.3333, 0.3787], ["C", 0.6667, 0.6667, 0.3787], ["C", 0.8333, 0.0, 0.3787], ["C", 0.6667, 0.1667, 0.3787], ["C", 0.8333, 0.5, 0.3787], ["C", 0.0, 0.8333, 0.3787], ["C", 0.0, 0.3333, 0.3787], ["H", 0.1667, 0.6667, 0.3544], ["H", 0.3333, 0.0, 0.3544], ["H", 0.1667, 0.1667, 0.3544], ["H", 0.3333, 0.5, 0.3544], ["H", 0.5, 0.8333, 0.3544], ["H", 0.5, 0.3333, 0.3544], ["H", 0.6667, 0.6667, 0.3544], ["H", 0.8333, 0.0, 0.3544], ["H", 0.6667, 0.1667, 0.3544], ["H", 0.8333, 0.5, 0.3544], ["H", 0.0, 0.8333, 0.3544], ["H", 0.0, 0.3333, 0.3544], ["Si", 0.0033, 0.5049, 0.0003], ["Si", 0.1687, 0.8383, 0.0002], ["Si", 0.9995, 0.0024, 0.9995], ["Si", 0.1659, 0.3315, 0.9991], ["Si", 0.3343, 0.6678, 0.9999], ["Si", 0.333, 0.17, 0.9996], ["Si", 0.5034, 0.5047, 0.9985], ["Si", 0.6648, 0.8365, 0.9991], ["Si", 0.4967, 0.0034, 0.9999], ["Si", 0.6662, 0.338, 1.0], ["Si", 0.8363, 0.6721, 0.9992], ["Si", 0.8322, 0.1679, 0.0001], ["C", 0.1679, 0.6696, 0.0144], ["C", 0.3333, 0.004, 0.0146], ["C", 0.1659, 0.1679, 0.014], ["C", 0.3335, 0.4991, 0.0133], ["C", 0.4988, 0.8365, 0.0139], ["C", 0.5008, 0.3373, 0.0139], ["C", 0.6686, 0.6707, 0.0134], ["C", 0.8329, 0.0024, 0.014], ["C", 0.6667, 0.1701, 0.0138], ["C", 0.8351, 0.5036, 0.0135], ["C", 0.0005, 0.8367, 0.0139], ["C", 0.0002, 0.3353, 0.0134], ["Si", 0.1669, 0.6672, 0.0571], ["Si", 0.3333, 0.0006, 0.0571], ["Si", 0.1666, 0.167, 0.0569], ["Si", 0.3335, 0.4994, 0.0565], ["Si", 0.4997, 0.8339, 0.0568], ["Si", 0.5001, 0.3342, 0.0568], ["Si", 0.667, 0.6674, 0.0566], ["Si", 0.8332, 0.0003, 0.0569], ["Si", 0.6666, 0.1671, 0.057], ["Si", 0.8336, 0.5008, 0.0569], ["Si", 0.9998, 0.834, 0.0569], ["Si", 0.0002, 0.3336, 0.0569], ["C", 0.1667, 0.5, 0.0712], ["C", 0.3333, 0.8333, 0.0712], ["C", 0.1667, 1.0, 0.0712], ["C", 0.3333, 0.3333, 0.0712], ["C", 0.5, 0.6667, 0.0712], ["C", 0.5, 0.1667, 0.0712], ["C", 0.6667, 0.5, 0.0712], ["C", 0.8333, 0.8333, 0.0712], ["C", 0.6667, 1.0, 0.0712], ["C", 0.8333, 0.3333, 0.0712], ["C", 0.0, 0.6667, 0.0712], ["C", 0.0, 0.1667, 0.0712], ["Si", 0.1667, 0.5, 0.1142], ["Si", 0.3333, 0.8333, 0.1142], ["Si", 0.1667, 1.0, 0.1142], ["Si", 0.3333, 0.3333, 0.1142], ["Si", 0.5, 0.6667, 0.1142], ["Si", 0.5, 0.1667, 0.1142], ["Si", 0.6667, 0.5, 0.1142], ["Si", 0.8333, 0.8333, 0.1142], ["Si", 0.6667, 1.0, 0.1142], ["Si", 0.8333, 0.3333, 0.1142], ["Si", 0.0, 0.6667, 0.1142], ["Si", 0.0, 0.1667, 0.1142], ["C", 0.1667, 0.6667, 0.1285], ["C", 0.3333, 0.0, 0.1285], ["C", 0.1667, 0.1667, 0.1285], ["C", 0.3333, 0.5, 0.1285], ["C", 0.5, 0.8333, 0.1285], ["C", 0.5, 0.3333, 0.1285], ["C", 0.6667, 0.6667, 0.1285], ["C", 0.8333, 0.0, 0.1285], ["C", 0.6667, 0.1667, 0.1285], ["C", 0.8333, 0.5, 0.1285], ["C", 0.0, 0.8333, 0.1285], ["C", 0.0, 0.3333, 0.1285], ["Si", 0.1667, 0.6667, 0.1713], ["Si", 0.3333, 0.0, 0.1713], ["Si", 0.1667, 0.1667, 0.1713], ["Si", 0.3333, 0.5, 0.1713], ["Si", 0.5, 0.8333, 0.1713], ["Si", 0.5, 0.3333, 0.1713], ["Si", 0.6667, 0.6667, 0.1713], ["Si", 0.8333, 0.0, 0.1713], ["Si", 0.6667, 0.1667, 0.1713], ["Si", 0.8333, 0.5, 0.1713], ["Si", 0.0, 0.8333, 0.1713], ["Si", 0.0, 0.3333, 0.1713], ["C", 1.0, 0.5, 0.1854], ["C", 0.1667, 0.8333, 0.1854], ["C", 0.0, 0.0, 0.1854], ["C", 0.1667, 0.3333, 0.1854], ["C", 0.3333, 0.6667, 0.1854], ["C", 0.3333, 0.1667, 0.1854], ["C", 0.5, 0.5, 0.1854], ["C", 0.6667, 0.8333, 0.1854], ["C", 0.5, 1.0, 0.1854], ["C", 0.6667, 0.3333, 0.1854], ["C", 0.8333, 0.6667, 0.1854], ["C", 0.8333, 0.1667, 0.1854], ["Si", 1.0, 0.5, 0.2284], ["Si", 0.1667, 0.8333, 0.2284], ["Si", 0.0, 0.0, 0.2284], ["Si", 0.1667, 0.3333, 0.2284], ["Si", 0.3333, 0.6667, 0.2284], ["Si", 0.3333, 0.1667, 0.2284], ["Si", 0.5, 0.5, 0.2284], ["Si", 0.6667, 0.8333, 0.2284], ["Si", 0.5, 1.0, 0.2284], ["Si", 0.6667, 0.3333, 0.2284], ["Si", 0.8333, 0.6667, 0.2284], ["Si", 0.8333, 0.1667, 0.2284], ["C", 0.1667, 0.6667, 0.2427], ["C", 0.3333, 0.0, 0.2427], ["C", 0.1667, 0.1667, 0.2427], ["C", 0.3333, 0.5, 0.2427], ["C", 0.5, 0.8333, 0.2427], ["C", 0.5, 0.3333, 0.2427], ["C", 0.6667, 0.6667, 0.2427], ["C", 0.8333, 0.0, 0.2427], ["C", 0.6667, 0.1667, 0.2427], ["C", 0.8333, 0.5, 0.2427], ["C", 0.0, 0.8333, 0.2427], ["C", 0.0, 0.3333, 0.2427], ["H", 0.1667, 0.6667, 0.2669], ["H", 0.3333, 0.0, 0.2669], ["H", 0.1667, 0.1667, 0.2669], ["H", 0.3333, 0.5, 0.2669], ["H", 0.5, 0.8333, 0.2669], ["H", 0.5, 0.3333, 0.2669], ["H", 0.6667, 0.6667, 0.2669], ["H", 0.8333, 0.0, 0.2669], ["H", 0.6667, 0.1667, 0.2669], ["H", 0.8333, 0.5, 0.2669], ["H", 0.0, 0.8333, 0.2669], ["H", 0.0, 0.3333, 0.2669], ["O", 0.0319, 0.5648, 0.8493], ["O", 0.4301, 0.5022, 0.7998], ["Zr", 0.0479, 0.3506, 0.6897], ["O", 0.853, 0.5274, 0.9146], ["Zr", 0.288, 0.8961, 0.798], ["O", 0.5059, 0.9151, 0.7921], ["O", 0.3373, 0.1751, 0.963], ["O", 0.6189, 0.6535, 0.7138], ["O", 0.7663, 0.6153, 0.776], ["O", 0.6567, 0.1758, 0.9125], ["Zr", 0.3583, 0.2773, 0.796], ["Zr", 0.1996, 0.5819, 0.746], ["O", 0.0802, 0.8112, 0.7927], ["O", 0.7507, 0.7029, 0.8946], ["Zr", 0.2191, 0.7118, 0.8671], ["O", 0.1199, 0.2085, 0.7151], ["O", 0.363, 0.093, 0.7802], ["Zr", 0.9799, 0.1065, 0.7512], ["O", 0.4911, 0.5128, 0.6576], ["Zr", 0.8245, 0.7988, 0.8058], ["O", 0.8287, 0.1676, 0.9615], ["O", 0.3786, 0.6936, 0.8503], ["Sc", 0.5155, 0.2046, 0.7412], ["O", 0.2655, 0.1718, 0.8408], ["O", 0.3361, 0.066, 0.7114], ["O", 0.3244, 0.1712, 0.6569], ["Sc", 0.1813, 0.5051, 0.9383], ["O", 0.2512, 0.4999, 0.7086], ["O", 0.2651, 0.8971, 0.8433], ["Sc", 0.0708, 0.1655, 0.8335], ["O", 0.5778, 0.1048, 0.8445], ["Sc", 0.0707, 0.4684, 0.8078], ["Zr", 0.7032, 0.0753, 0.8168], ["O", 0.7107, 0.3469, 0.7211], ["Sc", 0.8234, 0.3387, 0.9337], ["O", 0.1082, 0.3645, 0.8419], ["O", 0.1665, 0.8379, 0.9635], ["O", 0.9706, 0.9349, 0.8416], ["Zr", 0.997, 0.1412, 0.93], ["O", 0.1933, 0.854, 0.6612], ["Zr", 0.6739, 0.5553, 0.9296], ["O", 0.9933, 0.4779, 0.659], ["Zr", 0.5444, 0.2514, 0.8659], ["O", 0.0724, 0.3792, 0.7654], ["O", 0.5226, 0.5173, 0.9614], ["Zr", 0.4463, 0.6218, 0.6881], ["O", 0.6656, 0.2749, 0.7774], ["O", 0.6503, 0.7739, 0.7799], ["O", 0.7776, 0.9399, 0.719], ["Sc", 0.5683, 0.5724, 0.7571], ["O", 0.149, 0.321, 0.961], ["O", 0.7963, 0.6329, 0.8325], ["O", 0.8797, 0.2053, 0.7171], ["Zr", 0.7562, 0.4438, 0.8089], ["Sc", 0.0399, 0.7034, 0.9341], ["Sc", 0.924, 0.3272, 0.8638], ["O", 0.1321, 0.1853, 0.7891], ["O", 0.9925, 0.33, 0.9102], ["Sc", 0.811, 0.9099, 0.8722], ["O", 0.3269, 0.6536, 0.9633], ["O", 0.8458, 0.172, 0.6591], ["O", 0.6798, 0.3456, 0.6587], ["Zr", 0.1752, 0.0903, 0.6893], ["O", 0.1615, 0.3201, 0.6569], ["O", 0.0103, 0.5079, 0.9618], ["Zr", 0.4587, 0.6997, 0.8083], ["O", 0.2459, 0.666, 0.7947], ["Zr", 0.9904, 0.7516, 0.7506], ["O", 0.845, 0.6714, 0.9615], ["Zr", 0.3421, 0.8958, 0.6944], ["O", 0.9946, 0.9858, 0.6599], ["O", 0.001, 0.4845, 0.7174], ["O", 0.807, 0.1016, 0.7735], ["O", 0.4179, 0.6641, 0.7542], ["Sc", 0.8723, 0.6193, 0.8724], ["O", 0.0279, 0.914, 0.7155], ["O", 0.8019, 0.0058, 0.9101], ["O", 0.6768, 0.8403, 0.6611], ["Sc", 0.4791, 0.1799, 0.9348], ["O", 0.6593, 0.8476, 0.9626], ["Sc", 0.8286, 0.4852, 0.6872], ["O", 0.8563, 0.6469, 0.7159], ["O", 0.4549, 0.3522, 0.7545], ["O", 0.0674, 0.7947, 0.8894], ["O", 0.3686, 0.0908, 0.8938], ["O", 0.5516, 0.3696, 0.9058], ["Zr", 0.8467, 0.3278, 0.7508], ["O", 0.5806, 0.0559, 0.7269], ["O", 0.7606, 0.3959, 0.8604], ["O", 0.9353, 0.91, 0.7678], ["Zr", 0.826, 0.7964, 0.6931], ["O", 0.0736, 0.0942, 0.8927], ["O", 0.5129, 0.0042, 0.6607], ["Zr", 0.6944, 0.0352, 0.6908], ["O", 0.486, 0.8227, 0.7052], ["O", 0.9977, 0.0133, 0.9624], ["Sc", 0.6481, 0.9949, 0.9378], ["O", 0.2013, 0.7746, 0.7352], ["O", 0.6664, 0.3435, 0.9621], ["Sc", 0.5883, 0.8814, 0.7494], ["O", 0.4994, 0.019, 0.9625], ["O", 0.8556, 0.3128, 0.8167], ["O", 0.8328, 0.6636, 0.6586], ["O", 0.5416, 0.3405, 0.8245], ["O", 0.1904, 0.6552, 0.9104], ["O", 0.8614, 0.1158, 0.85], ["Zr", 0.1807, 0.0048, 0.8721], ["O", 0.6817, 0.8553, 0.8326], ["O", 0.3382, 0.6817, 0.6578], ["O", 0.9462, 0.5258, 0.7763]]}, "structure_after_r2scan": {"lattice_angstrom": [[9.228, 5.328, 0.0], [-9.228, 5.328, 0.0], [0.0, 0.0, 44.103]], "sites_fractional": [["Si", 0.9993, 0.4947, 0.6218], ["Si", 0.1691, 0.8352, 0.6223], ["Si", 0.9998, 0.9964, 0.6219], ["Si", 0.1681, 0.3308, 0.6193], ["Si", 0.3326, 0.6678, 0.6213], ["Si", 0.3351, 0.1686, 0.6205], ["Si", 0.4989, 0.4998, 0.6207], ["Si", 0.6688, 0.832, 0.6226], ["Si", 0.5038, 0.0009, 0.6226], ["Si", 0.6677, 0.3339, 0.6225], ["Si", 0.8337, 0.6627, 0.621], ["Si", 0.8362, 0.1672, 0.6214], ["C", 0.1652, 0.6663, 0.6083], ["C", 0.3366, 0.0001, 0.6079], ["C", 0.1655, 0.1626, 0.6065], ["C", 0.333, 0.5012, 0.6066], ["C", 0.5026, 0.8336, 0.6081], ["C", 0.5017, 0.3344, 0.6072], ["C", 0.6683, 0.6668, 0.6075], ["C", 0.8341, 0.9988, 0.6081], ["C", 0.6683, 0.1665, 0.6081], ["C", 0.835, 0.4983, 0.6071], ["C", 0.0012, 0.8316, 0.6078], ["C", 0.0007, 0.3315, 0.6065], ["Si", 0.1659, 0.6665, 0.5648], ["Si", 0.3341, 0.9998, 0.5647], ["Si", 0.1659, 0.1653, 0.5641], ["Si", 0.3332, 0.5005, 0.5641], ["Si", 0.5008, 0.8335, 0.5648], ["Si", 0.5005, 0.3336, 0.5644], ["Si", 0.6669, 0.6669, 0.5645], ["Si", 0.8334, 0.9997, 0.5647], ["Si", 0.6667, 0.1665, 0.5648], ["Si", 0.8336, 0.4996, 0.5645], ["Si", 0.0005, 0.833, 0.5646], ["Si", 0.9996, 0.3329, 0.564], ["C", 0.1667, 0.5, 0.5501], ["C", 0.3333, 0.8333, 0.5501], ["C", 0.1667, 1.0, 0.5501], ["C", 0.3333, 0.3333, 0.5501], ["C", 0.5, 0.6667, 0.5501], ["C", 0.5, 0.1667, 0.5501], ["C", 0.6667, 0.5, 0.5501], ["C", 0.8333, 0.8333, 0.5501], ["C", 0.6667, 1.0, 0.5501], ["C", 0.8333, 0.3333, 0.5501], ["C", 0.0, 0.6667, 0.5501], ["C", 0.0, 0.1667, 0.5501], ["Si", 0.1667, 0.5, 0.5072], ["Si", 0.3333, 0.8333, 0.5072], ["Si", 0.1667, 1.0, 0.5072], ["Si", 0.3333, 0.3333, 0.5072], ["Si", 0.5, 0.6667, 0.5072], ["Si", 0.5, 0.1667, 0.5072], ["Si", 0.6667, 0.5, 0.5072], ["Si", 0.8333, 0.8333, 0.5072], ["Si", 0.6667, 1.0, 0.5072], ["Si", 0.8333, 0.3333, 0.5072], ["Si", 0.0, 0.6667, 0.5072], ["Si", 0.0, 0.1667, 0.5072], ["C", 0.1667, 0.6667, 0.4929], ["C", 0.3333, 0.0, 0.4929], ["C", 0.1667, 0.1667, 0.4929], ["C", 0.3333, 0.5, 0.4929], ["C", 0.5, 0.8333, 0.4929], ["C", 0.5, 0.3333, 0.4929], ["C", 0.6667, 0.6667, 0.4929], ["C", 0.8333, 0.0, 0.4929], ["C", 0.6667, 0.1667, 0.4929], ["C", 0.8333, 0.5, 0.4929], ["C", 0.0, 0.8333, 0.4929], ["C", 0.0, 0.3333, 0.4929], ["Si", 0.1667, 0.6667, 0.4501], ["Si", 0.3333, 0.0, 0.4501], ["Si", 0.1667, 0.1667, 0.4501], ["Si", 0.3333, 0.5, 0.4501], ["Si", 0.5, 0.8333, 0.4501], ["Si", 0.5, 0.3333, 0.4501], ["Si", 0.6667, 0.6667, 0.4501], ["Si", 0.8333, 0.0, 0.4501], ["Si", 0.6667, 0.1667, 0.4501], ["Si", 0.8333, 0.5, 0.4501], ["Si", 0.0, 0.8333, 0.4501], ["Si", 0.0, 0.3333, 0.4501], ["C", 1.0, 0.5, 0.4359], ["C", 0.1667, 0.8333, 0.4359], ["C", 0.0, 0.0, 0.4359], ["C", 0.1667, 0.3333, 0.4359], ["C", 0.3333, 0.6667, 0.4359], ["C", 0.3333, 0.1667, 0.4359], ["C", 0.5, 0.5, 0.4359], ["C", 0.6667, 0.8333, 0.4359], ["C", 0.5, 1.0, 0.4359], ["C", 0.6667, 0.3333, 0.4359], ["C", 0.8333, 0.6667, 0.4359], ["C", 0.8333, 0.1667, 0.4359], ["Si", 1.0, 0.5, 0.393], ["Si", 0.1667, 0.8333, 0.393], ["Si", 0.0, 0.0, 0.393], ["Si", 0.1667, 0.3333, 0.393], ["Si", 0.3333, 0.6667, 0.393], ["Si", 0.3333, 0.1667, 0.393], ["Si", 0.5, 0.5, 0.393], ["Si", 0.6667, 0.8333, 0.393], ["Si", 0.5, 1.0, 0.393], ["Si", 0.6667, 0.3333, 0.393], ["Si", 0.8333, 0.6667, 0.393], ["Si", 0.8333, 0.1667, 0.393], ["C", 0.1667, 0.6667, 0.3787], ["C", 0.3333, 0.0, 0.3787], ["C", 0.1667, 0.1667, 0.3787], ["C", 0.3333, 0.5, 0.3787], ["C", 0.5, 0.8333, 0.3787], ["C", 0.5, 0.3333, 0.3787], ["C", 0.6667, 0.6667, 0.3787], ["C", 0.8333, 0.0, 0.3787], ["C", 0.6667, 0.1667, 0.3787], ["C", 0.8333, 0.5, 0.3787], ["C", 0.0, 0.8333, 0.3787], ["C", 0.0, 0.3333, 0.3787], ["H", 0.1667, 0.6667, 0.3544], ["H", 0.3333, 0.0, 0.3544], ["H", 0.1667, 0.1667, 0.3544], ["H", 0.3333, 0.5, 0.3544], ["H", 0.5, 0.8333, 0.3544], ["H", 0.5, 0.3333, 0.3544], ["H", 0.6667, 0.6667, 0.3544], ["H", 0.8333, 0.0, 0.3544], ["H", 0.6667, 0.1667, 0.3544], ["H", 0.8333, 0.5, 0.3544], ["H", 0.0, 0.8333, 0.3544], ["H", 0.0, 0.3333, 0.3544], ["Si", 0.0008, 0.5018, 0.0005], ["Si", 0.1672, 0.8358, 0.0004], ["Si", 0.9976, 0.9996, 0.0001], ["Si", 0.1636, 0.3284, 0.9994], ["Si", 0.3322, 0.6649, 0.0], ["Si", 0.3309, 0.1677, 0.0], ["Si", 0.5018, 0.5022, 0.9988], ["Si", 0.6632, 0.8341, 0.9994], ["Si", 0.4949, 0.0011, 0.0], ["Si", 0.6644, 0.335, 1.0], ["Si", 0.8347, 0.6696, 0.9995], ["Si", 0.8301, 0.165, 0.0002], ["C", 0.1662, 0.6672, 0.0144], ["C", 0.3318, 0.0018, 0.0147], ["C", 0.1642, 0.1655, 0.0143], ["C", 0.332, 0.4968, 0.0133], ["C", 0.497, 0.8341, 0.0139], ["C", 0.4994, 0.335, 0.014], ["C", 0.6672, 0.6688, 0.0135], ["C", 0.8312, 0.0002, 0.0141], ["C", 0.6651, 0.1676, 0.0137], ["C", 0.8331, 0.5009, 0.0136], ["C", 0.9992, 0.8344, 0.0141], ["C", 0.9982, 0.3326, 0.0135], ["Si", 0.1666, 0.6668, 0.057], ["Si", 0.3331, 0.0002, 0.0571], ["Si", 0.1663, 0.1665, 0.057], ["Si", 0.3332, 0.4988, 0.0566], ["Si", 0.4992, 0.8334, 0.0568], ["Si", 0.4999, 0.3338, 0.0568], ["Si", 0.6668, 0.6671, 0.0566], ["Si", 0.8328, 0.9999, 0.0569], ["Si", 0.6663, 0.1667, 0.0569], ["Si", 0.8332, 0.5002, 0.0569], ["Si", 0.9996, 0.8335, 0.0569], ["Si", 0.9997, 0.333, 0.0569], ["C", 0.1667, 0.5, 0.0712], ["C", 0.3333, 0.8333, 0.0712], ["C", 0.1667, 1.0, 0.0712], ["C", 0.3333, 0.3333, 0.0712], ["C", 0.5, 0.6667, 0.0712], ["C", 0.5, 0.1667, 0.0712], ["C", 0.6667, 0.5, 0.0712], ["C", 0.8333, 0.8333, 0.0712], ["C", 0.6667, 1.0, 0.0712], ["C", 0.8333, 0.3333, 0.0712], ["C", 0.0, 0.6667, 0.0712], ["C", 0.0, 0.1667, 0.0712], ["Si", 0.1667, 0.5, 0.1142], ["Si", 0.3333, 0.8333, 0.1142], ["Si", 0.1667, 1.0, 0.1142], ["Si", 0.3333, 0.3333, 0.1142], ["Si", 0.5, 0.6667, 0.1142], ["Si", 0.5, 0.1667, 0.1142], ["Si", 0.6667, 0.5, 0.1142], ["Si", 0.8333, 0.8333, 0.1142], ["Si", 0.6667, 1.0, 0.1142], ["Si", 0.8333, 0.3333, 0.1142], ["Si", 0.0, 0.6667, 0.1142], ["Si", 0.0, 0.1667, 0.1142], ["C", 0.1667, 0.6667, 0.1285], ["C", 0.3333, 0.0, 0.1285], ["C", 0.1667, 0.1667, 0.1285], ["C", 0.3333, 0.5, 0.1285], ["C", 0.5, 0.8333, 0.1285], ["C", 0.5, 0.3333, 0.1285], ["C", 0.6667, 0.6667, 0.1285], ["C", 0.8333, 0.0, 0.1285], ["C", 0.6667, 0.1667, 0.1285], ["C", 0.8333, 0.5, 0.1285], ["C", 0.0, 0.8333, 0.1285], ["C", 0.0, 0.3333, 0.1285], ["Si", 0.1667, 0.6667, 0.1713], ["Si", 0.3333, 0.0, 0.1713], ["Si", 0.1667, 0.1667, 0.1713], ["Si", 0.3333, 0.5, 0.1713], ["Si", 0.5, 0.8333, 0.1713], ["Si", 0.5, 0.3333, 0.1713], ["Si", 0.6667, 0.6667, 0.1713], ["Si", 0.8333, 0.0, 0.1713], ["Si", 0.6667, 0.1667, 0.1713], ["Si", 0.8333, 0.5, 0.1713], ["Si", 0.0, 0.8333, 0.1713], ["Si", 0.0, 0.3333, 0.1713], ["C", 1.0, 0.5, 0.1854], ["C", 0.1667, 0.8333, 0.1854], ["C", 0.0, 0.0, 0.1854], ["C", 0.1667, 0.3333, 0.1854], ["C", 0.3333, 0.6667, 0.1854], ["C", 0.3333, 0.1667, 0.1854], ["C", 0.5, 0.5, 0.1854], ["C", 0.6667, 0.8333, 0.1854], ["C", 0.5, 1.0, 0.1854], ["C", 0.6667, 0.3333, 0.1854], ["C", 0.8333, 0.6667, 0.1854], ["C", 0.8333, 0.1667, 0.1854], ["Si", 1.0, 0.5, 0.2284], ["Si", 0.1667, 0.8333, 0.2284], ["Si", 0.0, 0.0, 0.2284], ["Si", 0.1667, 0.3333, 0.2284], ["Si", 0.3333, 0.6667, 0.2284], ["Si", 0.3333, 0.1667, 0.2284], ["Si", 0.5, 0.5, 0.2284], ["Si", 0.6667, 0.8333, 0.2284], ["Si", 0.5, 1.0, 0.2284], ["Si", 0.6667, 0.3333, 0.2284], ["Si", 0.8333, 0.6667, 0.2284], ["Si", 0.8333, 0.1667, 0.2284], ["C", 0.1667, 0.6667, 0.2427], ["C", 0.3333, 0.0, 0.2427], ["C", 0.1667, 0.1667, 0.2427], ["C", 0.3333, 0.5, 0.2427], ["C", 0.5, 0.8333, 0.2427], ["C", 0.5, 0.3333, 0.2427], ["C", 0.6667, 0.6667, 0.2427], ["C", 0.8333, 0.0, 0.2427], ["C", 0.6667, 0.1667, 0.2427], ["C", 0.8333, 0.5, 0.2427], ["C", 0.0, 0.8333, 0.2427], ["C", 0.0, 0.3333, 0.2427], ["H", 0.1667, 0.6667, 0.2669], ["H", 0.3333, 0.0, 0.2669], ["H", 0.1667, 0.1667, 0.2669], ["H", 0.3333, 0.5, 0.2669], ["H", 0.5, 0.8333, 0.2669], ["H", 0.5, 0.3333, 0.2669], ["H", 0.6667, 0.6667, 0.2669], ["H", 0.8333, 0.0, 0.2669], ["H", 0.6667, 0.1667, 0.2669], ["H", 0.8333, 0.5, 0.2669], ["H", 0.0, 0.8333, 0.2669], ["H", 0.0, 0.3333, 0.2669], ["O", 0.0394, 0.5498, 0.852], ["O", 0.4226, 0.4821, 0.7996], ["Zr", 0.0458, 0.3355, 0.6886], ["O", 0.8515, 0.5207, 0.9159], ["Zr", 0.3017, 0.8872, 0.8003], ["O", 0.5119, 0.9001, 0.7915], ["O", 0.3328, 0.1721, 0.9634], ["O", 0.6155, 0.639, 0.7132], ["O", 0.7487, 0.5849, 0.7772], ["O", 0.6473, 0.168, 0.9112], ["Zr", 0.3533, 0.2579, 0.7959], ["Zr", 0.1985, 0.567, 0.7455], ["O", 0.1002, 0.8011, 0.7903], ["O", 0.7512, 0.6931, 0.8945], ["Zr", 0.2177, 0.7091, 0.8693], ["O", 0.1271, 0.1937, 0.7129], ["O", 0.3719, 0.0793, 0.7808], ["Zr", 0.9786, 0.0672, 0.7464], ["O", 0.4906, 0.5102, 0.6573], ["Zr", 0.8085, 0.7713, 0.8073], ["O", 0.8229, 0.1614, 0.9613], ["O", 0.3696, 0.6833, 0.8505], ["Sc", 0.5149, 0.1796, 0.7415], ["O", 0.2351, 0.1531, 0.8368], ["O", 0.3393, 0.041, 0.7105], ["O", 0.3261, 0.1705, 0.657], ["Sc", 0.1764, 0.4989, 0.9392], ["O", 0.2479, 0.4864, 0.7076], ["O", 0.2581, 0.8888, 0.8442], ["Sc", 0.0426, 0.1379, 0.8232], ["O", 0.5659, 0.0835, 0.8435], ["Sc", 0.0727, 0.4701, 0.8084], ["Zr", 0.6976, 0.0898, 0.8114], ["O", 0.7122, 0.3309, 0.723], ["Sc", 0.8189, 0.3311, 0.9332], ["O", 0.0977, 0.3367, 0.8375], ["O", 0.1662, 0.8355, 0.9637], ["O", 0.9587, 0.9212, 0.8405], ["Zr", 0.9901, 0.1318, 0.9308], ["O", 0.1832, 0.8513, 0.6604], ["Zr", 0.6714, 0.5481, 0.9304], ["O", 0.9923, 0.4733, 0.6592], ["Zr", 0.5532, 0.2342, 0.8685], ["O", 0.0764, 0.3774, 0.7674], ["O", 0.5206, 0.513, 0.9617], ["Zr", 0.4433, 0.612, 0.6881], ["O", 0.6669, 0.2332, 0.7795], ["O", 0.6426, 0.7516, 0.7799], ["O", 0.7724, 0.9207, 0.7191], ["Sc", 0.5591, 0.5513, 0.7564], ["O", 0.1442, 0.3149, 0.9614], ["O", 0.8136, 0.6156, 0.8321], ["O", 0.8867, 0.1849, 0.7172], ["Zr", 0.7449, 0.4274, 0.8083], ["Sc", 0.0375, 0.7017, 0.9348], ["Sc", 0.9269, 0.3078, 0.8629], ["O", 0.1366, 0.1621, 0.7815], ["O", 0.9893, 0.3215, 0.9098], ["Sc", 0.8007, 0.8947, 0.8721], ["O", 0.3238, 0.6483, 0.9635], ["O", 0.8427, 0.1674, 0.6594], ["O", 0.676, 0.3403, 0.6589], ["Zr", 0.1801, 0.071, 0.6884], ["O", 0.1649, 0.3224, 0.6559], ["O", 0.006, 0.5014, 0.962], ["Zr", 0.4595, 0.6813, 0.8101], ["O", 0.2523, 0.6577, 0.7937], ["Zr", 0.9829, 0.7241, 0.7524], ["O", 0.8436, 0.6673, 0.9619], ["Zr", 0.3265, 0.8631, 0.692], ["O", 0.9955, 0.9805, 0.6599], ["O", 0.9954, 0.461, 0.7175], ["O", 0.8329, 0.0892, 0.7756], ["O", 0.4162, 0.6434, 0.7519], ["Sc", 0.8727, 0.6045, 0.8736], ["O", 0.0203, 0.909, 0.7176], ["O", 0.7938, 1.0, 0.9092], ["O", 0.6764, 0.8346, 0.6611], ["Sc", 0.4693, 0.1727, 0.9351], ["O", 0.6568, 0.8449, 0.9628], ["Sc", 0.8252, 0.4703, 0.6878], ["O", 0.8555, 0.6351, 0.7156], ["O", 0.4638, 0.3335, 0.7553], ["O", 0.063, 0.7869, 0.8892], ["O", 0.3602, 0.0877, 0.893], ["O", 0.5511, 0.3631, 0.9066], ["Zr", 0.8521, 0.3052, 0.7505], ["O", 0.6036, 0.0491, 0.73], ["O", 0.7652, 0.3797, 0.8623], ["O", 0.9237, 0.8754, 0.7697], ["Zr", 0.8231, 0.7824, 0.6929], ["O", 0.0635, 0.0745, 0.8951], ["O", 0.5119, 0.9969, 0.6608], ["Zr", 0.6913, 0.0225, 0.6906], ["O", 0.4865, 0.8158, 0.705], ["O", 0.9925, 0.0064, 0.963], ["Sc", 0.6425, 0.9874, 0.9379], ["O", 0.1902, 0.748, 0.7306], ["O", 0.6641, 0.3382, 0.9619], ["Sc", 0.5862, 0.8587, 0.7488], ["O", 0.4973, 0.0165, 0.9625], ["O", 0.858, 0.3157, 0.8167], ["O", 0.8327, 0.6569, 0.6584], ["O", 0.5376, 0.3201, 0.826], ["O", 0.1866, 0.6517, 0.9122], ["O", 0.8416, 0.0949, 0.8453], ["Zr", 0.1702, 0.0004, 0.8705], ["O", 0.6625, 0.7924, 0.836], ["O", 0.3335, 0.6808, 0.6586], ["O", 0.9413, 0.5162, 0.7747]]}, "definitions": "The barrier for holes is the channel's valence edge less the insulator's, and that for electrons is the insulator's conduction edge less the channel's. By our own rule, the glass's valence edge passes over one filled level for every 20 anions, which in oxides usually puts it 0.2 to 0.7 eV under the highest, and with nitrogen can put it further. Its conduction edge passes over up to as many empty levels that are spread over fewer than ten atoms.", "run_times": ["r²SCAN and HSE06 on the channel's crystal (8 atoms): 8 s on 16 vCPUs (Intel Xeon).", "melt, quench and vibrations of the glass with PET-MAD, 6 runs (98 atoms): 1,811 to 2,428 s each on 4 vCPUs (AMD EPYC).", "r²SCAN relaxation of the glass in the DFT code, 6 runs (98 atoms): 125 to 551 s each on 16 vCPUs (AMD EPYC, Intel Xeon).", "levels of the glass in the DFT code, once with HSE06 and twice with dielectric-dependent PBE0, 6 runs (98 atoms): 196 to 336 s each on 16 vCPUs (AMD EPYC, Intel Xeon).", "melt and quench of the insulator on the channel with PET-MAD, 10 runs (278 atoms): 1,213 to 1,682 s each on 16 vCPUs (AMD EPYC).", "r²SCAN relaxation of the stack in the DFT code, 10 runs (374 atoms): 257 to 513 s each on 16 vCPUs (Intel Xeon)."]}